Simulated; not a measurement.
{"formula": "Na2PdO2", "space_group": "Immm", "property": "point defect", "of": {"defect": "Cl on O's site"}, "method": {"name": "HSE06 supercell at one k-point, with the atoms held where r²SCAN left them after a search in PBEsol, and corrected for its size", "program": "VASP 6.6.1, with our DFT code for the band gap and the permittivities, and pydefect 0.10.1 for the correction"}, "notes": ["Charges from +1 to −1 were calculated, in a supercell of 60 atoms whose images lie 9.5 Å apart. There, at one mean-value k-point, away from Γ, VASP relaxed twelve defect structures with PBEsol, and then, with r²SCAN, the best at each charge that the defect held. A relaxation stops, often at its first step in the second functional, once it is predicted to gain under 4 meV more in the first or 8 meV in the second, and that gain is counted. One that runs out of steps may have up to 50 meV left. The size correction (after Kumagai and Oba) uses a static permittivity of 5.4 to 10.6 by axis.", "Each charge's spin was chosen at a k-point that splits degenerate levels, and in PBEsol unless another came close there, so a higher one may be the true one. Only the nearest neighbours are listed, so longer bonds may be left out.", "In such a compound of Pd, HSE06's gap may be too wide as well as too narrow, and the levels' depths err with it.", "The remaining notes are on the crystal's structure and ground state.", "In our tests on compounds of Rh, Ir, Pd, Pt or Au with oxygen or a halogen, the gap in r²SCAN was typically 30 to 50% narrower than HSE06's, which may itself be too wide."], "caution": "Some of these results are doubtful; see the notes after them.", "values": {"host_band_gap_eV": 3.11, "stable_charges": null, "transition_levels": [{"charges": "+1/0", "above_valence_band_eV": 2.14, "below_conduction_band_eV": 0.97}, {"charges": "0/-1", "above_valence_band_eV": null, "below_conduction_band_eV": null}]}, "structure": {"cell": {"a": 3.071, "b": 4.549, "c": 9.63}, "sites": [["Na", "4i", 0, 0, 0.3201], ["Pd", "2a", 0, 0, 0], ["O", "4j", 0.5, 0, 0.14]], "relaxed_in": "r²SCAN", "starting_structure": "a calculated one, made by putting other elements into a structure from the Materials Project or the Crystallography Open Database and relaxing it with the learned potential PET-OMat"}, "ground_state": {"method": "r²SCAN", "program": "our DFT code", "energy_above_hull_meV_per_atom": 0, "magnetic_order": "none"}, "notes_on_the_results": {"notes": ["VASP then ran HSE06 on three of the defect's structures and on the perfect cell, with the atoms held. Those are the states that were stable in r²SCAN or might become so, and the hybrid hasn't tested any other charge. The valence-band top is the perfect cell's highest level, moved by r²SCAN's step from its k-point to the true top, and the gap of 3.1 eV is HSE06's by our DFT code.", "The study in r²SCAN has these doubts. At a charge of −1, but for the move of the conduction-band bottom to HSE06's, electrons are bound hardly more deeply than in the perfect crystal, if at all, and may lie on the host. So that charge isn't counted. Whether a charge more negative than 0 is stable isn't known, since that turns on an energy that this method can't give. The hybrid ran only on its structures, so a level beside a charge of −1 isn't settled here either.", "As the Fermi level rises through the gap, the defect's charge seems to go from +1 to 0, then −1. (+1/0) lies 2.14 eV above the valence-band top and 0.97 eV below the conduction-band bottom. (0/−1) isn't settled, and came out 2.25 eV above the valence-band top and 0.86 eV below the conduction-band bottom.", "Counting from the valence-band top, the study from r²SCAN's energies, in the same gap, has (+1/0) at 1.82 eV; (0/−1) at 2.36 eV. Not all of that study's levels are settled.", "At a charge of +1, it has 2 Pd at 2.32 Å and 4 Na at 2.53 to 2.57 Å, where O had 2 Pd at 2.04 Å and 4 Na at 2.31 Å. At a charge of 0, with one unpaired electron and 55% of the atoms' spin on one Pd, it has 2 Pd at 2.35 Å and 4 Na at 2.52 Å, where O had 2 Pd at 2.04 Å and 4 Na at 2.31 Å, and lies 0.3 Å off the site. At a charge of −1, with two unpaired electrons and 71% of the atoms' spin on two Pd, it has 2 Pd at 2.42 Å and 4 Na at 2.50 Å, where O had 2 Pd at 2.04 Å and 4 Na at 2.31 Å, and lies 0.3 Å off the site.", "At a charge of 0, HSE06 leaves a force of 1.0 eV/Å, net of any in the perfect cell, on an atom, so that state might gain up to some tenths of an eV by relaxing."], "on_the_method": {"known_error": "Twenty donors' levels were 0.13 eV from measured ones on average, but the eight deeper than 0.1 eV were 0.3 off and the worst 1.2."}}, "run_times": {"this_property": ["Our DFT code, r²SCAN single point (5 atoms, 135 k-points): 7 s on 4 vCPUs (Intel Xeon).", "Our DFT code, HSE06 single point with band energies (5 atoms, 135 k-points, bands at 7 k-points): 34 s on 16 vCPUs (Intel Xeon).", "Our DFT code, r²SCAN single point with band energies (5 atoms, 384 k-points, bands at 4 k-points): 8 s on 4 vCPUs (Intel Xeon).", "Our DFT code, r²SCAN DFPT Γ-point phonons, permittivity and Born charges with their ground state (5 atoms, 240 k-points, further k-points of its own for the field's response): 12 s on 16 vCPUs (Intel Xeon).", "pydefect, finite-size charge corrections, 14 runs: 2 to 3 s each on 4 vCPUs, summing to 31 s.", "Its runs, timed or not, include those on the perfect crystal, and the semilocal search for the defect's structures."]}}